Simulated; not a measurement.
{"formula": "CrH", "space_group": "P6_3/mmc", "property": "relaxed structure and ground state", "method": {"name": "revPBE", "program": "dft", "in_general": "The crystal is relaxed with density functional theory in a plane-wave PAW code, using revPBE, a GGA functional, with spin. DFT starts from a learned potential's guess (PET-MAD or PET-OMat) where that lies near the starting structure, and from the starting structure too where the guess goes far. A few collinear magnetic orders are tried wherever a moment survives, and the relaxation keeps the starting symmetry unless such an order lowers it. All this is at 0 K, for perfectly ordered crystals, without zero-point energy, spin–orbit coupling, a Hubbard U or long-range dispersion forces."}, "structure": {"cell": {"a": 2.685, "c": 4.363}, "sites": [["Cr", "2c", "1/3", "2/3", 0.25], ["H", "2a", 0, 0, 0]], "relaxed_in": "revPBE", "starting_structure": "a calculated one from the Alexandria database", "before_relaxation": {"space_group": "P6_3/mmc", "cell": {"a": 2.67, "c": 4.35}, "sites": [["Cr", "2c", "1/3", "2/3", 0.25], ["H", "2a", 0, 0, 0]]}}, "values": {"volume_Å3_per_atom": 6.81, "density_g_per_cm3": 6.46, "formation_energy_eV_per_atom": 0.058, "band_gap_eV": 0.0, "magnetic_order": "none"}, "notes_on_the_results": {"notes": ["Relaxed CrH: space group P6_3/mmc, 4 atoms in the primitive cell, 6.81 Å³ per atom, 6.46 g/cm³", "Neighbours: Cr has 6 H at 1.90 Å and 12 Cr (6 at 2.68 and 6 at 2.69 Å) [distorted CrH₆ trigonal prism]. H has 6 Cr at 1.90 Å.", "Formation energy: 0.058 eV per atom, from antiferromagnetic bcc Cr (space group Im-3m) and H₂ molecules.", "Magnetism: no moments. No lower state came from starting with parallel or opposed spins.", "Band gap (revPBE): none, so it is a metal. The density of states at the Fermi level, averaged over about 0.1 eV, is 0.54 per eV per atom."]}, "run_times": {"this_calculation": ["revPBE single point, 20 runs: from 2 s (4 atoms, 1,352 k-points, spin-polarised, light settings) to 8 s (16 atoms, 384 k-points, spin-polarised, light settings) on 4 vCPUs (AMD EPYC), summing to 77 s.", "revPBE single point (16 atoms, 384 k-points, spin-polarised, light settings): 20 s on 16 vCPUs (Intel Xeon).", "revPBE relaxation, 2 runs (4 atoms): 4 s (1,764 k-points, 6 steps) and 8 s (9,375 k-points, 7 steps) on 4 vCPUs (AMD EPYC).", "revPBE single point with band energies (4 atoms, 2,025 k-points, bands at 502 k-points): 3 s on 4 vCPUs (AMD EPYC).", "Together these used 11 vCPU-minutes."]}}